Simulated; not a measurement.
{"material": "amorphous W₅₈B₂₇Ta₁₅", "nominal_atomic_percent": {"B": 27.0, "Ta": 15.0, "W": 58.0}, "how_its_cells_were_made": "The learned potential PET-MAD-S 1.6 cooled 6 melts of about 100 atoms (starting temperature 4500 K) at 120 K/ps, with its pressure corrected to DFT's, to 45% of their starting temperature, and then to 300 K in a few ps. VASP, in r²SCAN at one k-point, without spin, then relaxed each glass's atoms and volume at 0 K. So fast a quench leaves more disorder than a real glass has, and the composition may really crystallise or unmix.", "cells": 6, "density": {"method": "The volume that VASP's r²SCAN gave after the learned potential's quench.", "known_error": "Against 31 measured amorphous metals it was 3% high on average, and its root-mean-square error in a change was 9%.", "g_per_cm3": 16.4}, "resistivity": {"method": "Calculated by the Kubo–Greenwood formula, in r²SCAN without spin, by our plane-wave PAW DFT code, at 500 eV on a shifted 3×3×3 mesh. The formula's delta function is broadened to a half-width of 0.1 eV at 1/e of its height. The cells' conductivities are averaged over the axes and then over the cells. The structure is VASP's relaxed one, with no thermal motion, so the temperature enters only by the Fermi function. Spin–orbit coupling, localisation beyond the cell, and a real sample's impurities, voids and surfaces are left out.", "known_error": "It narrowly missed our bar on 93 measured amorphous metals with under 40% of Mn, Fe and Co. It was about 10% low on average, and the root-mean-square error of the logarithm was 26% (32% among films), against 53% for one constant. By a split made afterwards, the 71 that are based on transition metals give 21% against 28%, with 83% of clearly different pairs in the right order, where our bar is 85%. All ten that measure over 300 µΩ cm came out at 0.4 to 0.7 of that. Only one of the 93 held nitrogen, and none was a boride or phosphide of an early transition metal.", "numerical_tests": "In tests on other cells, a 4×4×4 mesh moved seven resistivities by −2 to +7%. In PBEsol, 200 atoms moved three glasses' by about 1%, and raised a better conductor's by 19%. Our own sum on VASP's matrix elements agreed within 3% in three cells, in r²SCAN and PBEsol.", "cautions": ["Some of these results are doubtful; see the notes after them."], "at_300_k_microohm_cm": 171.0, "its_standard_error_over_the_cells": 5.0, "by_cell_microohm_cm": {"1": 185.0, "2": 161.0, "3": 177.0, "4": 183.0, "5": 155.0, "6": 171.0}, "at_other_broadenings_microohm_cm": {"0.05 eV": 188.0, "0.2 eV": 165.0, "0.4 eV": 158.0}, "notes_on_the_results": {"cautions": ["In cells 1, 3, 4 and 6, the program found no broadening at which the conductivity is level at 300 K.", "Among the checked alloys that were calculated at 100 to 200 µΩ cm, one constant did as well as this method (22%), so a small difference from another such alloy may not be real."]}}, "thermal_conductivity": {"method": "The electrons' part is from the same Kubo–Greenwood sums, in r²SCAN without spin, by our plane-wave PAW DFT code. The vibrations' part is by the harmonic theory of Allen and Feldman, in r²SCAN without spin, by our plane-wave PAW DFT code. That relaxed the atoms of cells 1 and 2 again, and found the force constants by perturbation theory, at 500 eV and Γ with the levels smeared by 0.2 eV. They were interpolated to 4×4×4 wavevectors, and the theory's delta function was given a standard deviation of 0.55 meV. The structure is frozen at every temperature. Anharmonicity and the long free paths of sound waves are left out.", "known_error": "It failed our check on 17 totals from laboratories, with a root-mean-square error of the logarithm of 44%, against 42% for a guess from one resistivity for all. Without one paper's three Fe–Sn films, whose values are indirect, those are 27 and 39%. By a split made afterwards, the seven non-magnetic ones, all bulk glasses of Zr or Pd, give 9 and 15%, but are too few to judge by. The electrons' part has the resistivity's error. In five non-magnetic glasses the vibrations' part was 0.4 to 0.8 of what the measured total leaves after the Wiedemann–Franz law. Only room temperature was compared.", "total_at_300_k_w_per_m_k": 4.83, "electrons_part_at_300_k_w_per_m_k": 4.27, "their_lorenz_number_v2_per_k2": 2.44e-08, "vibrations_part_at_300_k_w_per_m_k": 0.56, "total_by_temperature_w_per_m_k": {"100 K": 1.88, "150 K": 2.66, "200 K": 3.39, "250 K": 4.11, "300 K": 4.83, "400 K": 6.29, "500 K": 7.79, "600 K": 9.33}}, "thermopower": {"method": "The same Kubo–Greenwood sums, in r²SCAN without spin, by our plane-wave PAW DFT code.", "known_error": "It isn't converged in the mesh or the broadening, and halving or doubling that flipped its sign in about a third of 270 alloys. In three papers' nine glasses, eight of them based on Ca or Ga, its sign was right, and its root-mean-square error was 4 µV/K, against 6 for guessing zero. It didn't follow their changes with composition.", "at_300_k_microvolt_per_k": -3.4, "its_standard_error_over_the_cells": 2.0, "at_other_broadenings_microvolt_per_k": {"0.05 eV": -5.0, "0.2 eV": -2.0}}, "density_of_states": {"method": "Our sums over the same levels, in r²SCAN without spin, by our plane-wave PAW DFT code, each broadened by exp(−x²/s²) with s = 0.15 eV, and counting both spins.", "known_error": "It wasn't checked against measurements. A measured Sommerfeld coefficient is larger than the bare one, by the electrons' coupling to vibrations and spins.", "at_the_fermi_level_per_ev_and_atom": 0.45, "bare_sommerfeld_coefficient_mj_per_k2_and_mole_of_atoms": 1.1, "by_depth_below_the_fermi_level_per_ev_and_atom": {"0.5 eV": 0.53, "1 eV": 0.64, "1.5 eV": 0.75, "2 eV": 0.84, "2.5 eV": 0.88, "3 eV": 0.92, "3.5 eV": 0.88, "4 eV": 0.78, "4.5 eV": 0.62, "5 eV": 0.5, "5.5 eV": 0.43, "6 eV": 0.38, "6.5 eV": 0.33, "7 eV": 0.25, "7.5 eV": 0.06, "8 eV": 0.13}}, "thermodynamics": {"method": "Our harmonic sums over the modes of cells 1 and 2, in r²SCAN without spin, by our plane-wave PAW DFT code, at constant volume and with no part for electrons or spins.", "known_error": "They weren't checked against measurements. They leave out anharmonicity, expansion, the glass transition and the configurational entropy.", "heat_capacity_j_per_g_k": {"100 K": 0.0975, "150 K": 0.123, "200 K": 0.138, "250 K": 0.149, "300 K": 0.157, "400 K": 0.166, "500 K": 0.171, "600 K": 0.174}, "vibrational_entropy_at_300_k_j_per_k_and_mole_of_atoms": 29.2, "zero_point_energy_mev_per_atom": 46.3}, "run_times": ["r²SCAN ground state and Kubo–Greenwood sums in our DFT code, 6 runs (100 atoms): 174 to 187 s each on 16 vCPUs (AMD EPYC).", "r²SCAN relaxation, perturbation theory and Allen–Feldman sums in our DFT code, 2 runs (100 atoms): 568 to 574 s each on 16 vCPUs (AMD EPYC)."]}